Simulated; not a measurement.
{"material": "R-3m As(0001) on P6₃/mmc Ti₃AlC₂(0001)", "family": "joints between two conductors", "design": {"substrate": "Ti3AlC2", "film": "As", "fit": 1}, "method": "One abrupt interface between two stoichiometric slabs in vacuum, at 0 K, with the film strained to the substrate. Each crystal was relaxed beforehand in r²SCAN+rVV10 in VASP. The learned potential PET-MAD ranked its faces and endings, and with D3 chose the arrangement, and but for a ferromagnet set the film's thinning and inner displacements and each slab's far face, which DFT holds as they are. r²SCAN+rVV10 in our DFT code (PAW, 480 eV, dipole correction) relaxed up to 6 Å on each side of the interface, and the same atoms of each slab alone, for up to three pairs of endings. The values are those of the pair with the highest work of separation less what its two cuts cost in the potential.", "check_against_measurements": {"summary": "The works were compared with published values for 30 pairs. The 6 pairs of solid elements, whose values rest on estimated surface energies, were 0.27 J/m² off (root mean square), but the 24 of a metal on a carbide, nitride or boride, mostly measured as liquid drops and then raised by 28% (the median by which the solid metals' calculated surface energies exceed their liquids' measured surface tensions), were 1.3 J/m² too high on average, and their differences hardly beat predicting none (1.15 against 1.26 J/m²). The work functions of 41 faces, nearly all of elements, were 0.31 eV off, and 0.11 eV too low on average. Works between other compounds, and the distance, are unchecked. About a fifth of the library was added after this comparison: most of its magnets, ordered alloys and semimetals, every crystal of over 24 atoms, and those with Pr, Nd or a noble gas.", "properties": {"work of separation": {"bar": "missed, with an error in a change of 1.18 J/m², against a bar of 0.45 and 1.44 for predicting no change", "least_change_taken_as_resolved": "1.45 J/m²"}, "contact potential": {"bar": "missed, with an error in a change of 0.41 eV, against a bar of 0.30 and 0.82 for predicting no change", "least_change_taken_as_resolved": "0.45 eV"}}}, "warnings": ["Nothing tests whether the two crystals would react, or whether this interface could be grown. Other faces, endings or oxygen contents can give very different values."], "substrate": {"formula": "Ti3AlC2", "space_group": "P6_3/mmc", "lattice_lengths_A": [3.067, 3.067, 18.604], "face": "(0001)", "cells_in_the_ending": 1, "outer_planes_before_relaxing": "Ti, C at 1.1 Å, Ti at 2.4 Å", "bare_work_function_eV": 4.82}, "film": {"formula": "As", "space_group": "R-3m", "lattice_lengths_A": [3.765, 3.765, 10.711], "face": "(0001)", "cells_in_the_ending": 1, "outer_planes_before_relaxing": "As, As at 1.3 Å", "bare_work_function_eV": 4.29}, "fit": "9 cells of As(0001) on 13 of Ti₃AlC₂(0001), with [11-20] along [7-5-20], in 105.9 Å² and 228 atoms; the film is strained by −2.1% and −2.1% in the plane and +4.7% along its normal", "values": {"work_of_separation_J_per_m2": 2.31, "shortest_distance_across_A": 2.49, "contact_potential_eV": -0.53}, "standard_errors": {}, "definitions": {"work_of_separation_J_per_m2": "The energy to part the interface into two relaxed slabs, with the film still strained.", "shortest_distance_across_A": "The shortest distance between an atom of the substrate and one of the film.", "contact_potential_eV": "The film's work function less the substrate's, on the bare faces that join."}, "search": ["the learned potential PET-MAD, with D3's dispersion, relaxed 32 placings of 2 pairs of endings, and has a work of separation of 2.69 J/m² for this one", "Ti₃AlC₂ ends, before relaxing and in one cell of its face, in Ti, C at 1.1 Å, Ti at 2.4 Å", "As ends, before relaxing and in one cell of its face, in As, As at 1.3 Å"], "other_endings": [], "bonding": "shortest distance across 2.49 Å (As–Ti, the film's atom first); contacts within 1.17 times their covalent radii and 0.7 Å of both atoms' shortest: As–Ti 18.9 per nm² at 2.49–3.20 Å", "structure": {"cell_A": [[-3.067, 10.624, 0.0], [-7.667, -7.968, 0.0], [0.0, 0.0, 44.8]], "symbols": "Al Ti C Ti C Ti Al Ti C Ti C Ti Al Ti C Ti C Ti Al Ti C Ti C Ti Al Ti C Ti C Ti Al Ti C Ti C Ti Al Ti C Ti C Ti Al Ti C Ti C Ti Al Ti C Ti C Ti Al Ti C Ti C Ti Al Ti C Ti C Ti Al Ti C Ti C Ti Al Ti C Ti C Ti Al Ti C Ti C Ti Al Ti C Ti C Ti Al Ti C Ti C Ti Al Ti C Ti C Ti Al Ti C Ti C Ti Al Ti C Ti C Ti Al Ti C Ti C Ti Al Ti C Ti C Ti Al Ti C Ti C Ti Al Ti C Ti C Ti Al Ti C Ti C Ti Al Ti C Ti C Ti Al Ti C Ti C Ti As As As As As As As As As As As As As As As As As As As As As As As As As As As As As As As As As As As As As As As As As As As As As As As As As As As As As As As As As As As As As As As As As As As As As As As As", "substrate_atoms": 156, "positions_from_the_learned_potential_A": [[-6.13, -5.31, 6.75], [-6.14, -3.54, 8.99], [-4.6, -4.43, 10.08], [-6.14, -5.31, 11.36], [-6.13, -3.54, 12.65], [-4.6, -4.43, 13.73], [-6.13, -5.31, 16.01], [-4.6, -4.43, 18.29], [-6.13, -3.54, 19.35], [-6.12, -5.32, 20.63], [-4.59, -4.42, 21.93], [-6.13, -3.54, 22.93], [-7.66, -2.66, 6.75], [-7.67, -0.89, 8.99], [-6.13, -1.77, 10.08], [-7.67, -2.66, 11.36], [-7.67, -0.89, 12.65], [-6.13, -1.77, 13.73], [-7.67, -2.66, 16.01], [-6.13, -1.77, 18.29], [-7.66, -0.88, 19.35], [-7.68, -2.66, 20.63], [-6.15, -1.76, 21.92], [-7.68, -0.89, 22.94], [-9.2, -0.0, 6.75], [-9.2, 1.77, 8.99], [-7.67, 0.88, 10.08], [-9.2, -0.0, 11.36], [-9.2, 1.77, 12.65], [-7.67, 0.89, 13.73], [-9.2, 0.0, 16.01], [-7.67, 0.89, 18.29], [-9.2, 1.77, 19.35], [-9.21, -0.0, 20.63], [-7.67, 0.89, 21.95], [-9.23, 1.77, 22.97], [-4.6, -2.66, 6.75], [-4.6, -0.89, 8.99], [-3.07, -1.77, 10.08], [-4.6, -2.66, 11.36], [-4.6, -0.89, 12.65], [-3.07, -1.77, 13.73], [-4.6, -2.66, 16.01], [-3.07, -1.77, 18.29], [-4.6, -0.88, 19.36], [-4.6, -2.64, 20.63], [-3.07, -1.74, 21.9], [-4.62, -0.88, 23.0], [-6.13, -0.0, 6.75], [-6.14, 1.77, 8.99], [-4.6, 0.88, 10.08], [-6.14, -0.0, 11.36], [-6.13, 1.77, 12.65], [-4.6, 0.89, 13.73], [-6.13, 0.0, 16.01], [-4.6, 0.89, 18.29], [-6.13, 1.77, 19.36], [-6.13, 0.02, 20.65], [-4.61, 0.9, 22.0], [-6.15, 1.76, 23.1], [-7.66, 2.65, 6.75], [-7.67, 4.43, 8.99], [-6.13, 3.54, 10.08], [-7.67, 2.66, 11.36], [-7.67, 4.43, 12.65], [-6.13, 3.54, 13.73], [-7.67, 2.66, 16.01], [-6.13, 3.54, 18.29], [-7.66, 4.42, 19.36], [-7.65, 2.65, 20.66], [-6.12, 3.54, 22.01], [-7.65, 4.44, 23.02], [-3.06, -0.0, 6.75], [-3.07, 1.77, 8.99], [-1.53, 0.88, 10.08], [-3.07, -0.0, 11.36], [-3.07, 1.77, 12.65], [-1.53, 0.89, 13.73], [-3.07, 0.0, 16.01], [-1.53, 0.89, 18.29], [-3.07, 1.77, 19.36], [-3.07, 0.02, 20.66], [-1.54, 0.88, 21.95], [-3.05, 1.77, 23.08], [-4.6, 2.65, 6.75], [-4.6, 4.43, 8.99], [-3.07, 3.54, 10.08], [-4.6, 2.66, 11.36], [-4.6, 4.43, 12.65], [-3.07, 3.54, 13.73], [-4.6, 2.66, 16.01], [-3.07, 3.54, 18.29], [-4.6, 4.42, 19.36], [-4.6, 2.66, 20.69], [-3.07, 3.53, 22.0], [-4.61, 4.44, 23.1], [-6.13, 5.31, 6.75], [-6.14, 7.08, 8.99], [-4.6, 6.2, 10.08], [-6.14, 5.31, 11.36], [-6.13, 7.08, 12.65], [-4.6, 6.2, 13.73], [-6.13, 5.31, 16.01], [-4.6, 6.2, 18.29], [-6.13, 7.08, 19.35], [-6.12, 5.3, 20.65], [-4.6, 6.19, 21.96], [-6.13, 7.1, 22.95], [-10.73, 2.65, 6.75], [-7.67, -6.2, 8.99], [-9.2, 3.54, 10.08], [-0.0, -0.0, 11.36], [-7.67, -6.2, 12.65], [-9.2, 3.54, 13.73], [0.0, 0.0, 16.01], [-9.2, 3.54, 18.29], [-7.67, -6.2, 19.35], [-0.0, 0.0, 20.63], [-9.18, 3.53, 21.91], [-7.66, -6.21, 22.95], [-1.53, 2.65, 6.75], [-1.53, 4.43, 8.99], [-7.67, -4.43, 10.08], [-1.54, 2.66, 11.36], [-1.53, 4.43, 12.65], [-7.67, -4.43, 13.73], [-1.53, 2.66, 16.01], [-7.67, -4.43, 18.29], [-1.54, 4.42, 19.36], [-1.55, 2.65, 20.65], [-7.66, -4.45, 21.93], [-1.53, 4.41, 23.0], [-3.06, 5.31, 6.75], [-3.07, 7.08, 8.99], [-9.2, -1.77, 10.08], [-3.07, 5.31, 11.36], [-3.07, 7.08, 12.65], [-9.2, -1.77, 13.73], [-3.07, 5.31, 16.01], [-9.2, -1.77, 18.29], [-3.07, 7.08, 19.35], [-3.09, 5.3, 20.66], [-9.22, -1.79, 21.9], [-3.06, 7.11, 22.98], [-4.6, 7.97, 6.75], [-1.53, -0.89, 8.99], [-3.07, 8.85, 10.08], [-4.6, 7.97, 11.36], [-1.53, -0.89, 12.65], [-3.07, 8.85, 13.73], [-4.6, 7.97, 16.01], [-3.07, 8.85, 18.29], [-1.54, -0.88, 19.35], [-4.6, 7.97, 20.63], [-3.07, 8.85, 21.87], [-1.52, -0.91, 22.98], [-5.62, -1.54, 38.05], [-7.15, -0.06, 36.72], [-8.69, 1.41, 33.79], [-5.63, -1.54, 32.48], [-7.16, -0.07, 30.04], [-8.74, 1.47, 28.69], [-5.52, -1.61, 26.72], [-6.81, -0.21, 25.18], [-6.64, 2.0, 38.05], [-8.18, 3.48, 36.72], [-6.65, -5.67, 33.79], [-6.65, 2.0, 32.48], [-8.18, 3.48, 30.04], [-6.77, -5.6, 28.65], [-6.64, 1.89, 26.46], [-8.32, 3.07, 25.07], [-7.67, 5.54, 38.05], [-6.13, -3.61, 36.72], [-7.67, -2.13, 33.79], [-7.67, 5.54, 32.48], [-6.14, -3.61, 30.04], [-7.56, -2.07, 28.66], [-7.79, 5.48, 26.72], [-6.17, -3.62, 25.44], [-3.07, 1.12, 38.05], [-4.6, 2.59, 36.72], [-6.14, 4.07, 33.79], [-3.07, 1.12, 32.48], [-4.6, 2.59, 30.04], [-6.16, 4.06, 28.77], [-2.95, 1.15, 26.5], [-4.58, 2.6, 25.16], [-4.09, 4.66, 38.05], [-5.62, 6.13, 36.72], [-4.09, -3.02, 33.79], [-4.09, 4.66, 32.48], [-5.63, 6.13, 30.04], [-4.1, -3.13, 28.67], [-4.21, 4.75, 26.44], [-5.97, 5.91, 25.14], [-5.11, 8.2, 38.05], [-3.58, -0.95, 36.72], [-5.11, 0.53, 33.79], [-5.12, 8.2, 32.48], [-3.58, -0.95, 30.04], [-5.1, 0.5, 28.76], [-5.09, 8.18, 26.64], [-3.17, -0.88, 25.09], [-8.18, -4.19, 38.05], [-2.04, 5.25, 36.72], [-3.58, 6.72, 33.79], [-8.18, -4.2, 32.48], [-2.05, 5.25, 30.04], [-3.51, 6.74, 28.69], [-8.2, -4.08, 26.75], [-2.37, 5.61, 25.05], [-9.2, -0.65, 38.05], [-3.06, 8.79, 36.72], [-1.54, -0.36, 33.79], [-9.2, -0.66, 32.48], [-3.07, 8.79, 30.04], [-1.57, -0.43, 28.67], [-9.19, -0.62, 26.62], [-3.08, 8.8, 25.29], [-10.22, 2.89, 38.05], [-1.02, 1.71, 36.72], [-2.56, 3.18, 33.79], [-10.23, 2.89, 32.48], [-1.03, 1.71, 30.04], [-2.55, 3.2, 28.77], [-10.27, 2.89, 26.63], [-1.07, 2.07, 25.19]], "relaxed_positions_A": [[-6.13, -5.31, 6.75], [-6.14, -3.54, 8.99], [-4.6, -4.43, 10.08], [-6.14, -5.31, 11.36], [-6.13, -3.54, 12.65], [-4.6, -4.43, 13.73], [-6.13, -5.31, 16.01], [-4.6, -4.43, 18.29], [-6.13, -3.54, 19.36], [-6.12, -5.31, 20.64], [-4.59, -4.41, 21.96], [-6.13, -3.54, 22.99], [-7.66, -2.66, 6.75], [-7.67, -0.89, 8.99], [-6.13, -1.77, 10.08], [-7.67, -2.66, 11.36], [-7.67, -0.89, 12.65], [-6.13, -1.77, 13.73], [-7.67, -2.66, 16.01], [-6.13, -1.77, 18.29], [-7.67, -0.88, 19.36], [-7.67, -2.66, 20.64], [-6.14, -1.77, 21.96], [-7.68, -0.89, 22.96], [-9.2, -0.0, 6.75], [-9.2, 1.77, 8.99], [-7.67, 0.88, 10.08], [-9.2, -0.0, 11.36], [-9.2, 1.77, 12.65], [-7.67, 0.89, 13.73], [-9.2, 0.0, 16.01], [-7.67, 0.89, 18.29], [-9.2, 1.77, 19.36], [-9.2, -0.0, 20.63], [-7.68, 0.89, 21.96], [-9.22, 1.77, 22.99], [-4.6, -2.66, 6.75], [-4.6, -0.89, 8.99], [-3.07, -1.77, 10.08], [-4.6, -2.66, 11.36], [-4.6, -0.89, 12.65], [-3.07, -1.77, 13.73], [-4.6, -2.66, 16.01], [-3.07, -1.77, 18.29], [-4.6, -0.88, 19.36], [-4.6, -2.65, 20.64], [-3.07, -1.75, 21.92], [-4.6, -0.88, 22.98], [-6.13, -0.0, 6.75], [-6.14, 1.77, 8.99], [-4.6, 0.88, 10.08], [-6.14, -0.0, 11.36], [-6.13, 1.77, 12.65], [-4.6, 0.89, 13.73], [-6.13, 0.0, 16.01], [-4.6, 0.89, 18.29], [-6.13, 1.77, 19.37], [-6.13, 0.01, 20.65], [-4.6, 0.9, 21.97], [-6.15, 1.78, 23.06], [-7.66, 2.65, 6.75], [-7.67, 4.43, 8.99], [-6.13, 3.54, 10.08], [-7.67, 2.66, 11.36], [-7.67, 4.43, 12.65], [-6.13, 3.54, 13.73], [-7.67, 2.66, 16.01], [-6.13, 3.54, 18.29], [-7.66, 4.43, 19.37], [-7.65, 2.65, 20.65], [-6.12, 3.54, 21.98], [-7.66, 4.43, 22.99], [-3.06, -0.0, 6.75], [-3.07, 1.77, 8.99], [-1.53, 0.88, 10.08], [-3.07, -0.0, 11.36], [-3.07, 1.77, 12.65], [-1.53, 0.89, 13.73], [-3.07, 0.0, 16.01], [-1.53, 0.89, 18.29], [-3.07, 1.77, 19.37], [-3.07, 0.02, 20.65], [-1.53, 0.88, 21.96], [-3.06, 1.76, 23.06], [-4.6, 2.65, 6.75], [-4.6, 4.43, 8.99], [-3.07, 3.54, 10.08], [-4.6, 2.66, 11.36], [-4.6, 4.43, 12.65], [-3.07, 3.54, 13.73], [-4.6, 2.66, 16.01], [-3.07, 3.54, 18.29], [-4.6, 4.43, 19.37], [-4.6, 2.66, 20.68], [-3.07, 3.53, 21.98], [-4.59, 4.44, 23.08], [-6.13, 5.31, 6.75], [-6.14, 7.08, 8.99], [-4.6, 6.2, 10.08], [-6.14, 5.31, 11.36], [-6.13, 7.08, 12.65], [-4.6, 6.2, 13.73], [-6.13, 5.31, 16.01], [-4.6, 6.2, 18.29], [-6.13, 7.08, 19.36], [-6.12, 5.31, 20.65], [-4.59, 6.2, 21.96], [-6.13, 7.12, 22.97], [-10.73, 2.65, 6.75], [-7.67, -6.2, 8.99], [-9.2, 3.54, 10.08], [-0.0, -0.0, 11.36], [-7.67, -6.2, 12.65], [-9.2, 3.54, 13.73], [0.0, 0.0, 16.01], [-9.2, 3.54, 18.29], [-7.67, -6.2, 19.36], [0.0, -0.0, 20.64], [-9.18, 3.53, 21.92], [-7.65, -6.21, 22.96], [-1.53, 2.65, 6.75], [-1.53, 4.43, 8.99], [-7.67, -4.43, 10.08], [-1.54, 2.66, 11.36], [-1.53, 4.43, 12.65], [-7.67, -4.43, 13.73], [-1.53, 2.66, 16.01], [-7.67, -4.43, 18.29], [-1.54, 4.42, 19.37], [-1.54, 2.66, 20.65], [-7.65, -4.44, 21.96], [-1.53, 4.42, 22.98], [-3.06, 5.31, 6.75], [-3.07, 7.08, 8.99], [-9.2, -1.77, 10.08], [-3.07, 5.31, 11.36], [-3.07, 7.08, 12.65], [-9.2, -1.77, 13.73], [-3.07, 5.31, 16.01], [-9.2, -1.77, 18.29], [-3.07, 7.08, 19.36], [-3.08, 5.3, 20.65], [-9.22, -1.78, 21.93], [-3.06, 7.11, 22.99], [-4.6, 7.97, 6.75], [-1.53, -0.89, 8.99], [-3.07, 8.85, 10.08], [-4.6, 7.97, 11.36], [-1.53, -0.89, 12.65], [-3.07, 8.85, 13.73], [-4.6, 7.97, 16.01], [-3.07, 8.85, 18.29], [-1.54, -0.88, 19.36], [-4.6, 7.97, 20.64], [-3.06, 8.85, 21.89], [-1.51, -0.9, 22.98], [-5.64, -1.5, 38.28], [-7.17, -0.02, 36.95], [-8.71, 1.45, 34.03], [-5.64, -1.5, 32.71], [-7.18, -0.02, 30.28], [-8.71, 1.46, 28.94], [-5.62, -1.54, 26.89], [-7.1, -0.22, 25.37], [-6.66, 2.04, 38.28], [-8.19, 3.52, 36.95], [-6.67, -5.63, 34.03], [-6.67, 2.04, 32.71], [-8.2, 3.52, 30.28], [-6.76, -5.57, 28.86], [-6.65, 1.92, 26.52], [-8.21, 3.17, 25.07], [-7.68, 5.58, 38.28], [-6.15, -3.56, 36.95], [-7.69, -2.09, 34.03], [-7.69, 5.58, 32.71], [-6.16, -3.57, 30.28], [-7.59, -2.05, 28.86], [-7.75, 5.57, 26.87], [-6.16, -3.56, 25.59], [-3.08, 1.16, 38.28], [-4.62, 2.63, 36.95], [-6.15, 4.11, 34.03], [-3.09, 1.16, 32.71], [-4.62, 2.63, 30.28], [-6.17, 4.1, 29.01], [-2.99, 1.19, 26.5], [-4.61, 2.59, 25.06], [-4.11, 4.7, 38.28], [-5.64, 6.17, 36.95], [-4.11, -2.97, 34.03], [-4.11, 4.7, 32.71], [-5.64, 6.17, 30.28], [-4.13, -3.08, 28.87], [-4.22, 4.7, 26.49], [-5.88, 6.1, 25.31], [-5.13, 8.24, 38.28], [-3.59, -0.91, 36.95], [-5.13, 0.57, 34.03], [-5.13, 8.24, 32.71], [-3.6, -0.91, 30.28], [-5.12, 0.56, 29.01], [-5.17, 8.23, 26.68], [-3.23, -0.82, 25.07], [-8.2, -4.15, 38.28], [-2.06, 5.29, 36.95], [-3.6, 6.76, 34.03], [-8.2, -4.16, 32.71], [-2.07, 5.29, 30.28], [-3.58, 6.75, 28.95], [-8.19, -4.13, 26.88], [-2.35, 5.48, 25.08], [-9.22, -0.61, 38.28], [-3.08, 8.83, 36.95], [-1.55, -0.32, 34.03], [-9.22, -0.61, 32.71], [-3.09, 8.83, 30.28], [-1.57, -0.35, 28.93], [-9.28, -0.66, 26.66], [-3.13, 8.83, 25.26], [-10.24, 2.93, 38.28], [-1.04, 1.75, 36.95], [-2.58, 3.22, 34.03], [-10.24, 2.93, 32.71], [-1.04, 1.75, 30.28], [-2.57, 3.23, 29.0], [-10.19, 2.91, 26.65], [-0.93, 1.92, 25.36]], "largest_force_eV_per_A": 0.026}, "run_times": ["structure search with the learned potential PET-MAD and D3 (228 atoms): 330 s on 16 vCPUs (AMD EPYC).", "r²SCAN+rVV10 relaxation of a slab in our DFT code, 3 runs (72 to 228 atoms): 111 to 1,555 s each on 16 vCPUs (AMD EPYC).", "r²SCAN+rVV10 single point of a slab in our DFT code (228 atoms): 356 s on 60 vCPUs (AMD EPYC).", "r²SCAN+rVV10 single point of a slab in our DFT code, 2 runs (72 to 156 atoms): 60 to 225 s each on 16 vCPUs (AMD EPYC)."]}